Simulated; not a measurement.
{"formula": "LiCaSn", "space_group": "P-6m2", "property": "orbital make-up of the electronic states", "method": {"name": "r²SCAN, with Löwdin's projections of the states", "program": "our DFT code", "known_error": "In our tests on 61 crystals, our DFT code and VASP agreed within 0.05 eV on a centre and 1 point on a share nine times in ten, but another choice of orbitals often changes a share by 10 to 60% of itself, and typically moves a centre by 0.1 eV, or by 0.3 for an early metal's d and 0.7 for a metal's p."}, "notes": ["Our DFT code projects the states on free atoms' orbitals, made orthogonal by Löwdin's method, and our own script averages over energy, so counts and shares are approximate.", "A shell's centre is the mean energy of the middle 80% of its filled states, over all its element's atoms, and its marks are the means around their 10% and 90% points. Its count includes its share of the bonds, so a formally empty shell has one too.", "Energies are from the Fermi level, and states are counted down to −17 eV. A shell may have gaps between its marks, so its centre is a mean and needn't be a level. Weight in a distant band can pull a mark far out, and the centre too.", "Densities of states are of both spins, and are converged to about 5%, except beside narrow peaks and in dips. Those at the Fermi level are averaged over about 0.1 eV, so beside a steep edge they take in its tail.", "The rest of the states lies in shells that aren't named, such as most elements' outer s, or in no orbital, as between the atoms. Most metals' empty p shells aren't projected on, so their neighbours' counts and shares take in part of that weight.", "The empty d shell of Ca is projected on for the shares, and not for the counts.", "The d shell of Ca is wide enough to take in part of the neighbours' states, so its weight at the Fermi level can be too high.", "These states are calculated without spin–orbit coupling, which would split Sn 5p."], "values": {"filled_shells": {"Sn 5s": {"electrons_per_atom": 1.6, "centre_eV": -6.61, "lower_mark_eV": -7.6, "upper_mark_eV": -4.6}, "Sn 5p": {"electrons_per_atom": 4.0, "centre_eV": -1.15, "lower_mark_eV": -2.5, "upper_mark_eV": -0.3}}, "states_at_the_fermi_level_per_eV_per_atom": 0.34, "mean_states_per_eV_per_atom_in_ranges_from_the_fermi_level": {"−1.5 to 0 eV": 0.7, "−0.3 to 0 eV": 0.68, "0 to 0.3 eV": 0.22, "0 to 1.5 eV": 0.18}, "shares_at_the_fermi_level_percent": {"Sn 5p": 66, "Ca 3d": 28, "Sn 5s": 1, "the rest": 5}, "states_at_the_fermi_level_per_eV_per_atom_of_its_element": {"Ca 3d": 0.29, "Sn 5s": 0.007, "Sn 5p": 0.67}}, "structure": {"cell": {"a": 4.902, "c": 10.809}, "sites": [["Li", "1a", 0, 0, 0], ["Li", "2h", "1/3", "2/3", 0.303], ["Ca", "1f", "2/3", "1/3", 0.5], ["Ca", "2i", "2/3", "1/3", 0.1672], ["Sn", "1c", "1/3", "2/3", 0], ["Sn", "2g", 0, 0, 0.3538]], "relaxed_in": "r²SCAN", "starting_structure": "a calculated one from the Materials Project"}, "ground_state": {"method": "r²SCAN", "program": "our DFT code", "energy_above_hull_meV_per_atom": 0, "magnetic_order": "none"}, "notes_on_the_results": {"notes": ["Within 1.5 eV of the Fermi level the density of states, per eV and atom and averaged over about 0.1 eV, is highest (1.00) at −0.30 eV. It stays above half of that from −1.38 to −0.12 eV. Within 1.5 eV of the Fermi level it is lowest (0.025) at +0.95 eV.", "The remaining notes are on the crystal's structure and ground state.", "The crystal's relaxation began in space group P3m1 with 9 atoms in the primitive cell, and ended within 0.03 Å of the higher symmetry of space group P-6m2."]}, "run_times": {"this_property": ["Our DFT code, r²SCAN single point with density of states, 2 runs (9 atoms, 324 k-points, 1,536-point k-mesh for the density of states): 20 to 27 s each on 16 vCPUs (AMD EPYC).", "Of these, the runs added for the analysis of the shells (methods run: r²SCAN) used 5.3 vCPU-minutes.", "Of these, the runs added for the analysis of the Fermi level (methods run: r²SCAN) used 7.2 vCPU-minutes.", "A calculation may also rest on runs that weren't added for it."]}}